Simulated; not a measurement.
{"formula": "Al0.75B0.25N", "space_group": "P6_3mc", "property": "random alloy", "of": {"alloy": "Al1-xBxN", "x": 0.25}, "method": {"name": "r²SCAN on a special quasirandom cell of 120 atoms, at 0 K and without the entropy of mixing; the gap is HSE06's without spin–orbit coupling, self-consistent on one k-point, plus what a dense mesh adds in the end members, and with degenerate band edges averaged", "program": "The DFT code, and icet 4.0 for the arrangement", "known_error": "In our tests on 14 alloys of tetrahedral semiconductors, the gap (with spin–orbit coupling, where that was calculated) was on average 0.2 eV narrower than the measured one (mostly at low temperature)."}, "notes": ["The distances are means over each shared site's 4 nearest atoms."], "values": {"band_gap_eV": 4.9, "band_gap_with_spin_orbit_eV": 4.9, "gap_type": null, "bowing_at_this_x_eV": null, "end_members_gaps_in_this_structure_eV": {"AlN": 5.6, "BN": 6.53}, "mixing_energy_meV_per_atom": 186.0, "interaction_parameter_eV_per_shared_site": 1.984, "formation_energy_eV_per_atom": -1.362, "density_g_per_cm3": 3.32, "volume_Å3_per_atom": 9.25, "volume_above_vegards_law_percent": 1.5, "mean_nearest_neighbour_distances_Å": {"Al–N": 1.88, "B–N": 1.68}}, "structure": {"cell": {"a": 2.982, "c": 4.807}, "sites": [[{"Al": 0.75, "B": 0.25}, "2b", "1/3", "2/3", 0], ["N", "2b", "1/3", "2/3", 0.3826]], "relaxed_in": "r²SCAN", "starting_structure": "one between the relaxed AlN and BN, both begun in the structure of AlN, which is a measured one from the Crystallography Open Database"}, "ground_state": {"method": "r²SCAN", "program": "dft", "energy_above_hull_meV_per_atom": 206}, "notes_on_the_results": {"notes": ["The valence top has only 15% of its weight at Γ and the conduction bottom has only 11% of its weight at K, unlike an end member's, so the gap counts as neither direct nor indirect. It may be narrower in a larger cell.", "The bowing has no value, since a band edge is unlike the end members'. Taken as they stand, the gaps would give 7.94 eV.", "That figure is of the gap from Γ to K, which is 6.34 eV in AlN and 6.53 in BN.", "Among measured and predicted phases the hull is of AlN (P6_3mc) and BN (P6_3/mmc), and lies 20 meV per atom below the end members in this structure, from which the mixing energy is taken.", "The structure is the supercell's average, in AlN's symmetry, and the atoms lie up to 0.53 Å from its sites. A learned potential took the relaxation's first steps, and DFT finished it.", "The formation energy is relative to α-rhombohedral B, fcc Al and N₂ molecules.", "Another structure of this formula, one from the Materials Project in space group P-43m, lies 54 meV per atom above the crystal."]}, "run_times": {"this_property": ["r²SCAN single point, 6 runs (4 atoms): from 4 s (320 k-points, spin-polarised) to 5 s (1,152 k-points) on 4 vCPUs, summing to 25 s.", "r²SCAN relaxation, 2 runs (4 atoms, 5 steps): 4 s (486 k-points) and 5 s (320 k-points) on 4 vCPUs.", "r²SCAN relaxation (120 atoms, 2×2×2 k-mesh, 6 steps): 40 s on 16 vCPUs (AMD EPYC).", "r²SCAN single point with band energies, 7 runs (4 atoms): from 3 s (486 k-points, bands at 22 k-points) to 6 s (320 k-points, bands at 3 k-points) on 4 vCPUs, summing to 30 s.", "r²SCAN single point with band energies (120 atoms, 1 k-point, bands at 5 k-points): 17 s on 16 vCPUs (AMD EPYC).", "The learned potential PET-MAD, first guess at the structure, which DFT may not use (4 atoms): 13 s on 4 vCPUs (Intel Xeon).", "The learned potential PET-MAD, relaxations of the shaken end members, with the choice of their supercell (120 atoms): 43 s on 4 vCPUs (Intel Xeon).", "HSE06 single point with band energies, 4 runs (4 atoms, bands at 3 k-points): from 3 s (320 k-points) to 5 s (30 k-points) on 16 vCPUs (AMD EPYC), summing to 15 s.", "icet and the learned potential PET-MAD, search for a special quasirandom structure, and its relaxation to start DFT from (120 atoms): 57 s on 4 vCPUs (Intel Xeon).", "r²SCAN+SOC single point with band energies, 2 runs (4 atoms, 30 k-points, bands at 3 k-points): 4 to 5 s each on 4 vCPUs (AMD EPYC).", "HSE06 single point with unfolded bands (120 atoms, 1 k-point, bands at 3 k-points): 4.5 min on 16 vCPUs (AMD EPYC).", "Together these used 1.7 vCPU-hours.", "Its runs, timed or not, include those on its pure end members."]}}